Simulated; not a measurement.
{"step": "the N vacancy + H₂ → 2 H on its cations, in a cell of charge +1", "site": "a vacancy of N", "place": "5.9 Å into the Al₀.₂₅Ga₀.₇₅N from interface 2, the N face, (000-1), of Al₀.₂₅Ga₀.₇₅N under Si₃N₄", "stack": "Si₃N₄ on the polar faces of Al₀.₂₅Ga₀.₇₅N", "series": ["the reactions of one N vacancy (at N63, a vacancy of N) in a stack of Si₃N₄ on the polar faces of Al₀.₂₅Ga₀.₇₅N, by the reagent", "the step the N vacancy + H₂ → 2 H on its cations, in a cell of charge +1, at the N vacancy of Al₀.₂₅Ga₀.₇₅N in a stack of Si₃N₄ on the polar faces of Al₀.₂₅Ga₀.₇₅N, by its depth at interface 1, the metal face, (0001), of Al₀.₂₅Ga₀.₇₅N under Si₃N₄"], "model": "The clean cell has 292 atoms and is 11.5 × 11.5 Å in the plane. It repeats 12 Å of Al₀.₂₅Ga₀.₇₅N and 11 Å of amorphous Si₃N₄, with no vacuum. In the plane the Al₀.₂₅Ga₀.₇₅N has r²SCAN's lattice constant of GaN (a = 3.184 Å). About a quarter of each plane's cations are Al, at random, but its band edges are an ordered alloy's. The film is one small network of about 3.0 g/cm³, which stands in for the glass. 10% of its atoms are H, which its band edges and permittivity leave out. Interface 1 has ten Ga–N and three Al–N bonds to the film. Interface 2 has seven N–Si bonds to the film, with three threefold N atoms left unbonded to it. Both faces' bonding was chosen by counting electrons, to fill every bond and to offset the crystal's polarisation. In r²SCAN the highest filled level, which lies mostly on N in the film, is 0.5 eV over the channel's valence edge. The cell has one twofold N atom, five fourfold N atoms and one fivefold Si atom. The cell has the bonds of a model of Si₃N₄ on the polar faces of GaN. That is one of 48 networks that were annealed by switching bonds under a model of springs, with 21 H atoms on chosen sorts of site. The learned potential PET-MAD relaxed the lowest, and r²SCAN chose among eight for a low energy, a clean gap, a small field in the channel and a usual density. The cell was aged until 47 anneals and pushes with PET-MAD proposed nothing that r²SCAN put 0.01 eV lower. r²SCAN then relaxed its atoms and its period. A real interface has many local structures, and this is only one.", "method": "Plane-wave PAW DFT in our DFT code, with waves that fade out about a cutoff of 510 eV and end at 561, the one k-point (¼, ¼, ¼) and 0.01 eV of Gaussian smearing. A model of springs sketched routes for this step, with its possible partners and the sides from which they meet. A learned potential followed those, and proposed 4 routes. The meta-GGA r²SCAN took a single point at each one's top, and relaxed the ends of each, with all atoms free in a fixed lattice. It ran a climbing-image nudged elastic band of five inner images on 2 of them, and the one with about the lowest top is given, with a preference for the named bonds and for low ends. The screened hybrid HSE06 then relaxed that route's ends and band again. The values in the double range-separated hybrid HISS are single points on HSE06's structures. A charge's periodic images are removed by this study's own solution of Komsa and Pasquarello's model for layered dielectrics. A band edge is the bulk's in the same functional, lined up by the potential in its layer. Every functional's start, top and end were solved with a search for lower electronic states. This is one step at one site of one model, and another mechanism can be lower. The energies have no vibrations, tunnelling or temperature.", "known_errors": "Against 10 measured activation energies of H₂'s reaction with dangling bonds and of the H's loss, with zero-point terms, HSE06 was 0.35 eV off on average (16% of their size). That missed our marks, but beat predicting no change between like cases. The others' mean misses were: HISS 0.36 eV (17%), r²SCAN 0.39 eV (18%). At the Si and Ge of a channel, its barriers counted from H₂ in the gas were on average 0.33 eV too low (21%), and its energies to free an H atom 0.48 eV too high (18%). Some of the measured barriers count from H₂ dissolved in the oxide, which could move that first error by 0.1 eV (6%) either way. Those are all in Si, SiGe, SiC or SiO₂, and no other material's, passivant's or step's energy was checked. In 162 cases drawn at random, a wider search from another seed found a top over 0.1 eV lower in r²SCAN for 11, by up to 1.05 eV (65% of its barrier). In 124 cases, VASP's r²SCAN barrier on the same structures differed by 0.01 eV on average (0.9%).", "notes": ["In HSE06 and r²SCAN the start lies under 0.03 eV below the top, and so is hardly a minimum."], "conventions": "The reaction energy is the end's less the start's. Each is this route's own local minimum, with the reactants or the products side by side, and their lowest form can lie well under it. Atoms keep their numbers in the clean stack, but for added ones and the site's own H, which follow those, and z runs across the layers. Each near atom is given in one periodic image, so a bond may cross the cell's edge. An IAO charge is an atom's charge in our DFT code's intrinsic atomic orbitals. This thin cell's gap is wider than the bulk's, so it can hold a carrier on atoms that it would leave in a thick layer.", "bonds_in_HSE06": {"broken": ["H293–H294"], "formed": ["Al81–H293", "Al88–H293", "Ga89–H294"]}, "barrier_eV": {"HSE06": 0.01, "HISS": 0.0, "r²SCAN": 0.0}, "reverse_barrier_eV": {"HSE06": 2.17, "HISS": 2.41, "r²SCAN": 2.23}, "reaction_energy_eV": {"HSE06": -2.16, "HISS": -2.41, "r²SCAN": -2.23}, "agreement_of_the_functionals": {"spread_of_the_barrier": "0.01 eV, where HSE06's barrier is 0.01 eV", "all_give_the_reaction_energy_one_sign": true}, "paths": {"HSE06": {"distance_along_it_angstrom": [0.0, 0.38, 1.36, 1.9, 2.42, 3.58, 3.96], "uncorrected_energy_eV": [0.0, 0.01, -0.24, -0.41, -0.56, -2.03, -2.15], "lengths_angstrom": {"Ga48–H293": [2.21, 2.33, 2.68, 2.92, 2.95, 3.03, 2.78], "Al81–H293": [2.5, 2.38, 2.14, 1.98, 1.85, 1.71, 1.73], "Al88–H293": [2.51, 2.32, 1.88, 1.87, 1.79, 1.69, 1.71], "Ga89–H294": [2.97, 2.81, 2.51, 2.43, 2.13, 1.74, 1.72], "H293–H294": [0.77, 0.77, 0.81, 0.83, 1.14, 2.08, 1.87]}}, "r²SCAN": {"distance_along_it_angstrom": [0.0, 0.25, 0.95, 1.73, 2.25, 2.98, 3.64], "uncorrected_energy_eV": [0.0, 0.0, -0.15, -0.43, -0.63, -1.89, -2.23], "lengths_angstrom": {"Ga48–H293": [2.2, 2.29, 2.54, 2.84, 2.96, 3.0, 2.77], "Al81–H293": [2.48, 2.41, 2.25, 1.99, 1.85, 1.73, 1.73], "Al88–H293": [2.47, 2.34, 1.95, 1.84, 1.78, 1.7, 1.71], "Ga89–H294": [2.9, 2.81, 2.58, 2.39, 2.13, 1.78, 1.71], "H293–H294": [0.77, 0.78, 0.8, 0.85, 1.13, 1.78, 1.87]}}}, "hydrogen's_vibrations_in_r²SCAN": {"moving_atoms_with_all_others_held": ["H293", "H294"], "harmonic_modes_per_cm": {"start": [441, 665, 742, 944, 1102, 3653], "top": [251, 603, 747, 970, 1098, 3633], "end": [583, 761, 810, 1303, 1562, 1714]}, "note": "The top's unstable mode needs atoms that are held here, so it isn't among these, and the top's zero-point term keeps a mode too many.", "zero_point_energy_to_add_eV": {"barrier": {"H": -0.015, "D": -0.011}, "reverse_barrier": {"H": 0.035, "D": 0.025}, "reaction_energy": {"H": -0.05, "D": -0.036}}}, "rates": {"about": "Estimates as (kT/h) exp(−barrier/kT), with any zero-point term above, and with no entropy or tunnelling. They are for atoms that already lie as at that end, so the supply of a reactant isn't in them. A barrier under 0.15 eV has none, nor has a path with no top between its ends, or an end that is held or that lies over a dip. The isotope ratio is from the harmonic partition functions of the modes above. An error of 0.1 eV is a factor of 18 at 125 °C, and of 6 at 400 °C.", "reverse at 125 °C": {"log10_per_second": {"HSE06": -15.0, "HISS": -18.0, "r²SCAN": -15.8}, "spread_in_decades": 3.0, "rate_over_that_with_D_for_every_moving_H": 0.6}, "reverse at 400 °C": {"log10_per_second": {"HSE06": -3.4, "HISS": -5.2, "r²SCAN": -3.8}, "spread_in_decades": 1.8, "rate_over_that_with_D_for_every_moving_H": 0.7}}, "electrons_in_HSE06": {"gap of Al₀.₂₅Ga₀.₇₅N, eV": 3.72, "start": {"iao_charges": {"H293": 0.03, "H294": 0.0, "Al88": 1.02, "Al81": 1.01, "Ga48": 0.73, "Ga89": 0.47}, "localised orbitals over the valence edge of Al₀.₂₅Ga₀.₇₅N": [{"eV": 0.52, "spin": "both", "filling": 1.0, "largest_shares": {"Ga89": 0.2, "H294": 0.11, "H293": 0.07, "Ga48": 0.05}}, {"eV": 3.76, "spin": "both", "filling": 0.0, "largest_shares": {"Ga48": 0.18, "H294": 0.12, "Al88": 0.09, "Ga89": 0.06}}]}, "top": {"iao_charges": {"H293": 0.04, "H294": -0.01, "Al88": 1.07, "Al81": 1.05, "Ga48": 0.69, "Ga89": 0.45}, "localised orbitals over the valence edge of Al₀.₂₅Ga₀.₇₅N": [{"eV": 0.67, "spin": "both", "filling": 1.0, "largest_shares": {"Ga89": 0.21, "H294": 0.11, "H293": 0.07, "Ga48": 0.07}}, {"eV": 3.73, "spin": "both", "filling": 0.0, "largest_shares": {"Ga48": 0.18, "H294": 0.13, "Al88": 0.07, "Ga89": 0.06}}]}, "end": {"iao_charges": {"H293": -0.27, "H294": -0.18, "Al88": 1.04, "Al81": 1.05, "Ga48": 0.78, "Ga89": 0.79}, "localised orbitals over the valence edge of Al₀.₂₅Ga₀.₇₅N": [{"eV": 3.92, "spin": "both", "filling": 0.0, "largest_shares": {"H294": 0.13, "Ga89": 0.12, "Ga48": 0.1, "H293": 0.06}}]}}, "ends_in_HSE06": {"start": [{"atom": "H293", "bonds_angstrom": {"H294": 0.768}}, {"atom": "H294", "bonds_angstrom": {"H293": 0.768, "Ga48": 1.948}, "bond_angles_degrees": [99.6]}, {"atom": "Al88", "bonds_angstrom": {"N103": 1.839, "N70": 1.845, "N62": 1.855}, "bond_angles_degrees": [112.4, 114.8, 117.0]}, {"atom": "Al81", "bonds_angstrom": {"N96": 1.839, "N66": 1.846, "N65": 1.87}, "bond_angles_degrees": [113.3, 115.3, 115.6]}, {"atom": "Ga48", "bonds_angstrom": {"N44": 1.894, "N36": 1.911, "N43": 1.934, "H294": 1.948}, "bond_angles_degrees": [82.8, 85.1, 111.1, 112.6, 116.8, 143.7]}, {"atom": "Ga89", "bonds_angstrom": {"N75": 1.972, "N104": 1.979, "N73": 1.987}, "bond_angles_degrees": [104.8, 104.8, 106.1]}], "end": [{"atom": "H293", "bonds_angstrom": {"Al88": 1.711, "Al81": 1.732}, "bond_angles_degrees": [158.9]}, {"atom": "H294", "bonds_angstrom": {"Ga89": 1.715, "Ga48": 1.721}, "bond_angles_degrees": [148.6]}, {"atom": "Al88", "bonds_angstrom": {"H293": 1.711, "N62": 1.842, "N103": 1.852, "N70": 1.89}, "bond_angles_degrees": [92.7, 95.1, 111.4, 113.1, 116.7, 126.3]}, {"atom": "Al81", "bonds_angstrom": {"H293": 1.732, "N96": 1.85, "N65": 1.854, "N66": 1.89}, "bond_angles_degrees": [92.0, 93.4, 109.7, 114.0, 117.7, 128.7]}, {"atom": "Ga48", "bonds_angstrom": {"H294": 1.721, "N36": 1.906, "N44": 1.911, "N43": 1.924}, "bond_angles_degrees": [89.4, 110.0, 112.1, 113.1, 113.4, 117.6]}, {"atom": "Ga89", "bonds_angstrom": {"H294": 1.715, "N75": 1.896, "N73": 1.906, "N104": 1.92}, "bond_angles_degrees": [96.1, 96.4, 111.9, 112.4, 116.9, 121.8]}]}, "near_atoms_in_HSE06_angstrom": {"start": {"H294": [0.08, -0.06, -0.16], "H293": [0.6, -0.5, -0.5], "Ga48": [-0.69, 0.81, -1.73], "Al88": [-1.17, -1.3, 1.09], "Al81": [1.34, 1.31, 1.05], "N62": [0.18, -2.39, 0.42], "N65": [2.45, -0.02, 0.35], "N43": [-1.13, -1.0, -2.22], "N36": [1.12, 1.27, -2.15], "Ga89": [-1.86, 1.9, 0.94], "Ga47": [0.19, -2.37, -1.56], "Ga78": [1.99, -1.84, 1.03], "Al50": [2.46, -0.03, -1.63], "N70": [-2.84, -1.61, 0.37], "N103": [-1.07, -1.11, 2.92], "N96": [1.15, 1.21, 2.87], "N33": [1.97, -1.81, -2.1], "N66": [1.61, 3.01, 0.37], "Ga108": [-0.63, 0.72, 3.51], "N44": [-2.03, 2.02, -2.3], "N104": [-1.94, 2.01, 2.92], "N73": [-3.71, 1.47, 0.38], "N75": [-1.52, 3.76, 0.35], "Ga58": [-3.77, 1.47, -1.55], "Ga110": [2.46, -0.08, 3.59], "Ga76": [-0.2, -4.2, 1.05], "Ga83": [4.24, 0.44, 1.01], "Ga28": [-1.14, -1.0, -4.15], "Ga60": [-1.54, 3.8, -1.6], "Ga115": [-2.89, -1.58, 3.54], "Ga85": [-3.33, -3.43, 1.0], "Al84": [3.35, 3.52, 1.01], "Ga90": [-2.85, 5.01, 1.02]}, "top, those over 0.1 Å from the start": {"H294": [0.0, 0.0, 0.0], "H293": [0.53, -0.51, -0.23]}, "end, those over 0.1 Å from the start": {"H294": [-1.15, 1.22, -0.1], "H293": [-0.02, 0.09, 0.87], "Al88": [-1.02, -1.28, 1.11], "Al81": [1.33, 1.16, 1.06], "Ga89": [-2.11, 2.15, 0.97], "N70": [-2.75, -1.54, 0.39], "N66": [1.55, 2.92, 0.39]}}, "other_routes_in_r²SCAN": ["Its top lies 1.81 eV under the given one's, and in it H293–H294 doesn't change as named."], "run_times": ["r²SCAN relaxation in our DFT code (292 atoms): 58 s on 16 vCPUs (AMD EPYC).", "r²SCAN single point with a search for lower states in our DFT code, 4 runs (292 to 293 atoms): 126 to 168 s each on 16 vCPUs (AMD EPYC).", "sketches of the reaction's routes from a model of springs: 5 s on 2 vCPUs (AMD EPYC).", "searches for saddles and their ends with a learned potential, and not DFT (293 atoms): 32 s on one shared H100.", "r²SCAN single point in our DFT code, 4 runs (293 atoms): 40 to 92 s each on 16 vCPUs (AMD EPYC, Intel Xeon, Intel Xeon 6975P-C).", "r²SCAN relaxation of a reaction's end in our DFT code, 8 runs (293 atoms): 86 to 318 s each on 16 vCPUs (AMD EPYC, AMD EPYC 9755, Intel Xeon).", "r²SCAN elastic band in our DFT code, 2 runs (293 atoms): 695 to 925 s each on 16 vCPUs (AMD EPYC).", "HSE06 relaxation in our DFT code (292 atoms): 342 s on 16 vCPUs (AMD EPYC).", "HSE06 single point with a search for lower states in our DFT code (292 atoms): 37 s on one H200.", "HSE06 relaxation of a reaction's end in our DFT code, 2 runs (293 atoms): 230 to 338 s each on 16 vCPUs (AMD EPYC).", "HSE06 elastic band in our DFT code (293 atoms): 3,012 s on 32 vCPUs (Intel Xeon).", "HSE06 single point with a search for lower states in our DFT code, 3 runs (293 atoms): 821 to 1,299 s each on 32 vCPUs (AMD EPYC, Intel Xeon).", "HISS single point with a search for lower states in our DFT code, 3 runs (293 atoms): 689 to 905 s each on 32 vCPUs (AMD EPYC, Intel Xeon).", "HISS single point with a search for lower states in our DFT code (292 atoms): 59 s on one H200.", "r²SCAN displacements of hydrogen in our DFT code, 3 runs (293 atoms): 271 to 1,268 s each on 16 vCPUs (AMD EPYC, Intel Xeon)."]}